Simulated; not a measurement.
{"formula": "Bi4As3S", "space_group": "Pm", "property": "orbital make-up of the electronic states", "method": {"name": "r²SCAN+rVV10, with Löwdin's projections of the states", "program": "our DFT code", "known_error": "In our tests on 61 crystals, our DFT code and VASP agreed within 0.05 eV on a centre and 1 point on a share nine times in ten, but another choice of orbitals often changes a share by 10 to 60% of itself, and typically moves a centre by 0.1 eV, or by 0.3 for an early metal's d and 0.7 for a metal's p."}, "notes": ["Our DFT code projects the states on free atoms' orbitals, made orthogonal by Löwdin's method, and our own script averages over energy, so counts and shares are approximate.", "A shell's centre is the mean energy of the middle 80% of its filled states, over all its element's atoms, and its marks are the means around their 10% and 90% points. Its count includes its share of the bonds, so a formally empty shell has one too.", "Energies are from the Fermi level, and states are counted down to −17 eV. A shell may have gaps between its marks, so its centre is a mean and needn't be a level. Weight in a distant band can pull a mark far out, and the centre too.", "Densities of states are of both spins, and are converged to about 5%, except beside narrow peaks and in dips. Those at the Fermi level are averaged over about 0.1 eV, so beside a steep edge they take in its tail.", "The rest of the states lies in shells that aren't named, such as most elements' outer s, or in no orbital, as between the atoms.", "These states are calculated without spin–orbit coupling, which would split Bi 6p."], "values": {"filled_shells": {"Bi 6s": {"electrons_per_atom": 1.9, "centre_eV": -11.34, "lower_mark_eV": -13.8, "upper_mark_eV": -5.4}, "Bi 6p": {"electrons_per_atom": 2.6, "centre_eV": null, "lower_mark_eV": null, "upper_mark_eV": -1.2}, "As 4s": {"electrons_per_atom": 1.8, "centre_eV": -11.1, "lower_mark_eV": -13.5, "upper_mark_eV": -6.3}, "As 4p": {"electrons_per_atom": 3.6, "centre_eV": -3.33, "lower_mark_eV": null, "upper_mark_eV": -1.5}, "S 3p": {"electrons_per_atom": 4.6, "centre_eV": -3.99, "lower_mark_eV": -6.4, "upper_mark_eV": -2.0}}, "states_at_the_fermi_level_per_eV_per_atom": 0.37, "mean_states_per_eV_per_atom_in_ranges_from_the_fermi_level": {"−1.5 to 0 eV": 0.24, "−0.3 to 0 eV": 0.32, "0 to 0.3 eV": 0.44, "0 to 1.5 eV": 0.6}, "shares_at_the_fermi_level_percent": {"Bi 6p": 70, "As 4p": 11, "As 4s": 7, "S 3p": 4, "Bi 6s": 2, "the rest": 6}, "states_at_the_fermi_level_per_eV_per_atom_of_its_element": {"Bi 6s": 0.012, "Bi 6p": 0.52, "As 4s": 0.068, "As 4p": 0.11, "S 3p": 0.13}}, "structure": {"cell": {"a": 7.36, "b": 4.334, "c": 7.211, "beta": 110.33}, "sites": [["Bi", "1a", 0, 0, 0], ["Bi", "1a", 0.4951, 0, 0.4957], ["Bi", "1b", 0.0046, 0.5, 0.5115], ["Bi", "1b", 0.5029, 0.5, 0.012], ["As", "1a", 0.214, 0, 0.7456], ["As", "1a", 0.7135, 0, 0.2454], ["As", "1b", 0.2118, 0.5, 0.2425], ["S", "1b", 0.6937, 0.5, 0.736]], "relaxed_in": "r²SCAN+rVV10", "starting_structure": "a calculated one from the Alexandria database"}, "ground_state": {"method": "r²SCAN+rVV10", "program": "our DFT code", "energy_above_hull_meV_per_atom": 73, "magnetic_order": "none"}, "notes_on_the_results": {"notes": ["Part of Bi 6p lies far down, among the s bands, which pull its lower mark down to −10.1 eV, and can pull its centre too, which comes out at −4.08 eV, so neither is given as a value.", "Part of As 4p lies far down, among the s bands, which pull its lower mark down to −7.9 eV, so that isn't given as a value.", "Within 1.5 eV of the Fermi level the density of states, per eV and atom and averaged over about 0.1 eV, is highest (0.75) at +0.65 eV. Within 1.5 eV of the Fermi level it is lowest (0.007) at −0.80 eV."]}, "run_times": {"this_property": ["Our DFT code, r²SCAN+rVV10 single point with density of states (8 atoms, 240 k-points, 1,500-point k-mesh for the density of states): 59 s on 16 vCPUs (AMD EPYC)."]}}